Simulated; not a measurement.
{"formula": "CsKMn2Cl6", "space_group": "C2/c", "property": "altermagnetism and spin splitting", "method": {"name": "r²SCAN+U+rVV10 (U = 1.7 eV on Mn)", "program": "dft", "known_error": "Its classing of a given order agreed with a second analysis for all 137 antiferromagnets in our tests, so it is as sure as the calculated order and structure."}, "notes": ["These values belong to the calculated collinear order, which may well not be the real one, and another order would have others.", "The remaining notes are on the crystal's structure and ground state.", "In our tests on five chlorides and bromides, the gap in r²SCAN with a U was up to 1.5 eV too narrow.", "r²SCAN+U+rVV10 can choose the wrong magnetic order, or give one to a crystal that really has none."], "caution": "Some of these results are doubtful; see the notes after them.", "structure": {"cell": {"a": 14.17, "b": 12.64, "c": 7.331, "beta": 103.79}, "sites": [["Cs", "4e", 0, 0.1844, 0.25], ["K", "4e", 0, 0.6042, 0.25], ["Mn", "8f", 0.2185, 0.092, 0.7577], ["Cl", "8f", 0.1132, 0.4148, 0.1573], ["Cl", "8f", 0.1417, 0.0284, 0.0027], ["Cl", "8f", 0.1617, 0.2612, 0.6684]], "relaxed_in": "r²SCAN+U+rVV10 (U = 1.7 eV on Mn)", "starting_structure": "a calculated one from the Alexandria database"}, "values": {"is_altermagnet": false, "largest_spin_moment_within_a_sphere_μB": 4.3, "best_other_order_less_best_altermagnet_meV_per_magnetic_atom": -0.1}, "ground_state": {"method": "r²SCAN+U+rVV10", "program": "dft", "energy_above_hull_meV_per_atom": 98, "magnetic_order": "antiferromagnetic"}, "notes_on_the_results": {"notes": ["In the calculated order, spins are opposed in all of the Mn–Mn pairs at 4.34 Å and in all at 5.28 Å. The real crystal's pattern can be another.", "It isn't an altermagnet, since an inversion takes one spin's atoms to the other's, which makes the two spins' bands the same at every k-point. Of the orders that were searched, the best altermagnet lies within 0.5 meV per Mn of it, which is too close to rank. That compares the best order of each sort on the structure and k-points of the search's rougher runs, and so leaves out what each gains by relaxing."]}}